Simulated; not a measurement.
{"formula": "Mo5C2", "space_group": "C2/c", "property": "Bader charges", "method": {"name": "r²SCAN, with Bader's analysis of the density", "program": "our DFT code", "known_error": "In our tests on over 100 crystals, our DFT code's and VASP's mean charges of an element differed by 0.01 e in the median, and by about 0.3 e at most, in perchlorates, where our DFT code's match a calculation with all the electrons."}, "notes": ["Sites are numbered by element in the order of the structure's list, and are given only where an element's atoms differ by 0.05 e or more.", "A Bader charge is not an oxidation state: in a salt it's usually smaller, and in an alloy it also counts how the atoms share the space.", "Our own script averages the atoms' charges, and gives any maximum of the density on a bond between two like atoms of a non-metal or metalloid to those atoms.", "Electrons between the atoms, as in an electride, count as an atom's unless the density has a maximum there."], "values": {"mean_charges_e": {"Mo": 0.64, "C": -1.59}, "charges_of_unlike_sites_e": {"Mo1": 0.52, "Mo2": 0.55, "Mo3": 0.79}, "mean_basin_volumes_Å3": {"Mo": 14.4, "C": 9.2}}, "structure": {"cell": {"a": 13.029, "b": 5.188, "c": 5.544, "beta": 104.67}, "sites": [["Mo", "4e", 0, 0.0795, 0.25], ["Mo", "8f", 0.097, 0.4077, 0.9325], ["Mo", "8f", 0.1978, 0.0915, 0.6526], ["C", "8f", 0.149, 0.2528, 0.2929]], "relaxed_in": "r²SCAN", "starting_structure": "a calculated one from the Alexandria database"}, "ground_state": {"method": "r²SCAN", "program": "our DFT code", "energy_above_hull_meV_per_atom": 51, "magnetic_order": "none"}, "run_times": {"this_property": ["Our DFT code, r²SCAN single point with Bader charges (14 atoms, 540 k-points): 19 s on 16 vCPUs (AMD EPYC)."]}}